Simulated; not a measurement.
{"formula": "Cr2AlC", "space_group": "R-3m", "property": "phonon-limited electrical resistivity", "method": {"name": "An attempt at harmonic phonons and their coupling to each spin's electrons by linear response in PBEsol, without spin–orbit coupling, and then at the Boltzmann equation with the spins held as they came out, whose result our own script scales to the converged plasma energies", "program": "dft"}, "notes": ["Magnons and disorder of the spins are left out. They add to the resistivity and mix the two spins' currents, the more so the nearer the ordering temperature is, which isn't calculated here.", "These numbers are for spins that are held in order, which can itself make directions differ. If the real crystal orders only below 300 K, or not at all, then at 300 K its current isn't polarised, and any disordered moments may scatter more than the phonons do.", "It's in PBEsol since we don't run r²SCAN's linear response on magnets.", "The remaining notes are on the crystal's structure and ground state.", "r²SCAN puts the magnetic metals Cr, Fe and Co too low in energy beside many of their compounds, so one that has been made can seem unstable, most of all where that element is among its competing phases.", "r²SCAN can give a metal moments that are too large, or that the real one lacks, and can choose the wrong order."], "caution": "Some of these results are doubtful; see the notes after them.", "values": {"resistivity_300K_microohm_cm": null}, "structure": {"cell": {"a": 2.922, "c": 19.261}, "sites": [["Cr", "6c", 0, 0, 0.2218], ["Al", "3a", 0, 0, 0], ["C", "3b", 0, 0, 0.5]], "relaxed_in": "r²SCAN", "starting_structure": "a calculated one from the Alexandria database"}, "ground_state": {"method": "r²SCAN", "program": "dft", "energy_above_hull_meV_per_atom": 55, "magnetic_order": "antiferromagnetic"}, "notes_on_the_results": {"notes": ["No value is given. PBEsol loses or turns 85% of its moments, so the response would be of another state than the ground state's. Either state may be the real one.", "Its moments change by 25% with the smearing and k-points of the linear response, so they are too fragile for it. The run's numbers follow all the same. They may be far off.", "The DFT code relaxed the crystal again in PBEsol, starting from the ground state's magnetic order, where its volume is 7.6% smaller and its cell's proportions change by 4%. The moments within its atoms' spheres are 85% below the ground state's. Linear response gave its harmonic phonons and their coupling to each spin's electrons, on a mesh that stands for a supercell 11 Å wide.", "With the spins held as they came out, the Boltzmann equation gives a perfect crystal 67.7 μΩ cm from phonons at 300 K, as the inverse of its mean conductivity. It is 50.8 in the plane of a and b, and 202 along c. The mean free path, weighted by the current, is 1.71 nm. That is so short that a real crystal's resistivity would begin to saturate.", "Carriers, in PBEsol: those of each spin have a plasma energy of 2.44 eV and 0.70 states per eV per atom, with λ = 0.96 and λ_tr = 0.82. λ_tr counts each collision by how much it turns the current.", "The two spins conduct alike along every direction, so the current isn't polarised.", "By Drude's formula, the resistivity is scaled from the plasma energies on the Fermi surface's mesh to the converged ones. On half as many points along each axis of that mesh, it differs by up to 7%. For a spin that carries much of the current, the density of states on the mesh for the Fermi surface is 6% below the converged one, so λ is probably about as much too low. The phonons' own mesh wasn't refined. At q = (0, 0, 0.75) and q = (0, 0.5, 0.25) in the reciprocal axes of the cell that is given, where a distortion would double the magnetic cell, the phonons are merely interpolated, so an instability there could be missed.", "The remaining notes are on the crystal's structure and ground state.", "The crystal lies 55 meV per atom above another structure of this formula, one from the Materials Project in space group P6_3/mmc."], "on_the_method": {"known_error": "It leaves out magnons and disorder of the spins, and in our tests it gave 0.24 to 0.79 times the measured resistivities of seven magnets that are ordered at 300 K, and Fe's current a polarisation of 21%, against 77% measured in a film (arXiv:2412.20531). Those runs had passed the checks that this one failed."}}, "run_times": {"this_property": ["PBEsol single point, 2 runs (8 atoms, spin-polarised): 6 s (121 k-points) and 13 s (1,323 k-points) on 4 vCPUs (AMD EPYC).", "PBEsol relaxation (8 atoms, 400 k-points, spin-polarised, 6 steps): 9 s on 16 vCPUs (AMD EPYC).", "PBEsol DFPT electron–phonon coupling with its ground state and Boltzmann resistivity (8 atoms, 432 k-points, 16-point q-mesh, 8,192-point fine k- and q-mesh, spin-polarised): 22 min on 60 vCPUs (AMD EPYC).", "Together these used 22 vCPU-hours."]}}